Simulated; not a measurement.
{"material": "amorphous SiO₂/largely crystalline HfO₂ with an oxide layer of 50% In and 50% Ti", "family": "dipole layers between amorphous silica and largely crystalline hafnia", "design": {"dopant": "In", "codopant": "Ti", "share": 50}, "added_cations_1e14_per_cm2": {"In": 3.63, "Ti": 3.63}, "method": "Learned potentials made this structure. NEP89 quenched the two films, and PET-MAD relaxed them, and then, with every mass set to 25 u, melted the middle of the stack at 5000 K, held it at 3200 K for 4.5 ps, cooled it to 1400 K in 9 ps and then to 100 K, and relaxed it. r²SCAN at 500 eV (PAW, Γ point, dipole correction) then relaxed it for up to 12 steps, towards 0.12 eV/Å. Atoms tagged 0 stayed where the potentials put them, and those tagged 2 moved as one body. The undoped stacks' and crystalline oxides' values were calculated beforehand in the DFT code, with the same PAW files. A threshold shift is the vacuum step of a blank, which is the same stack with a layer of HfO₂, less this stack's.", "check_against_measurements": "This method missed its check: for six elements, differences between mean shifts were 0.32 V off, where 0.25 was allowed and predicting no change gives 0.44. That supports a large change's direction, and not its size. The other quantities are unchecked. No measured shift was compared for In. Measured with Ti alone, in other stacks: about +0.25 V for 1 nm of its oxide (Maeng et al., Applied Physics Letters 96, 082905, 2010).", "limits": "There is no silicon channel, gate metal or fixed charge, and the layer was put at the interface by hand. The potentials have no explicit long-range electrostatics. PET-MAD's energies favour large dipoles more than r²SCAN's do, so it probably exaggerates differences between layers. The slab's free faces can set its gap. The melt's height is fixed by an assumed volume for each oxide, which the added thickness mostly repeats.", "note": "This is one small glass. Its step scatters from glass to glass by 0.6 to 1.2 V, depending on the layer, so only the mean of many is a prediction. A state's shares are as the DFT code divides it among the atoms, and another division would give other shares.", "zero_of_the_shifts": "The blank only adds HfO₂ to HfO₂, which should shift nothing, yet its vacuum step lies 0.26 ± 0.05 V from that of the stack with no layer, for an unknown cause. So the zero of these shifts is unsure by about that much, and those from the blank were mostly more negative than the measured ones. This layer's mean shift is negative from the blank and positive from the stack with no layer, so the calculation doesn't show which way it moves a threshold.", "threshold_shift_of_all_cells_V": {"mean": -0.048, "standard_error": 0.059, "cells": 126, "mean_from_the_stack_with_no_layer": 0.223}, "r2SCAN": {"vacuum_step_hafnia_less_silica_eV": -2.286, "slab_gap_eV": 2.537, "highest_filled_state_shares": {"Si": 0.03, "O": 0.95, "Hf": 0.0, "In": 0.01, "Ti": 0.01}, "lowest_empty_state_shares": {"Si": 0.0, "O": 0.19, "Hf": 0.02, "In": 0.0, "Ti": 0.78}, "threshold_shift_V": 0.433, "largest_force_left_eV_per_angstrom": 0.053, "dopants": {"In": {"effective_coordination_number": 4.8, "oxygen_bond_angstrom": 2.116, "share_of_its_oxygens_on_Si": 0.41, "share_of_its_oxygens_on_Hf": 0.65}, "Ti": {"effective_coordination_number": 4.36, "oxygen_bond_angstrom": 1.887, "share_of_its_oxygens_on_Si": 0.27, "share_of_its_oxygens_on_Hf": 0.73}}, "Si_O_Si_bridges": 42, "oxygens_on_one_Si": 12, "O_O_bonds": 0}, "structure_from_the_learned_potentials": {"cell_angstrom": [10.5, 10.5, 29.0], "elements": "Si Si Si O O O O O Si O O O O O O O O O Si O Si O O O Si O O O O O Si O Si O O Si Si O Si Si Si O O O Si O O O Si O O Si O Si Si O O O O O O O O Si O O O Si Si O Si Si Hf O O Hf Hf O Hf O O O O O O Hf O Hf O Hf Hf O O Hf Hf O O O O Hf O O Hf O O O O Hf Hf Hf O Hf O O O O O Hf O O O O O Hf O Hf Hf O Hf O O O Hf O Hf O O O O O Hf O O O In O In Ti O O O O O Ti O O O O In O Ti Ti O O O In", "tags": "1010001100100101101101001010101101011000111101100110110100011001010110001221222122211212222212121222111211211122111121211121212211112222212111211111111111111111111111", "positions_angstrom": [[5.511, 6.477, 10.812], [5.356, 6.507, 5.901], [5.406, 1.831, 9.245], [4.18, 5.397, 5.74], [1.628, 4.806, 5.668], [1.114, 8.47, 7.835], [4.574, 2.881, 10.11], [5.413, 2.0, 16.095], [8.049, 5.33, 6.113], [6.78, 2.412, 8.566], [7.993, 3.84, 14.287], [6.089, 2.103, 6.049], [2.906, 4.525, 7.964], [9.249, 1.483, 13.254], [0.042, 10.028, 6.036], [8.781, 3.558, 11.869], [6.896, 6.023, 11.487], [6.75, 5.894, 5.308], [3.289, 5.528, 9.182], [5.196, 9.48, 12.365], [1.043, 8.726, 6.243], [5.543, 7.819, 9.853], [2.514, 9.02, 5.684], [9.442, 9.755, 8.369], [0.48, 1.696, 9.641], [4.476, 9.098, 7.587], [1.228, 7.475, 12.133], [7.927, 3.803, 6.621], [9.948, 9.582, 12.372], [8.487, 1.21, 6.818], [9.731, 4.24, 10.752], [9.766, 1.01, 10.583], [0.017, 8.71, 8.993], [0.066, 5.257, 11.705], [3.513, 2.834, 6.027], [9.122, 0.45, 11.979], [9.183, 3.103, 13.387], [0.571, 7.324, 5.582], [4.574, 1.642, 6.4], [4.758, 7.742, 8.421], [2.308, 0.209, 13.85], [0.203, 3.274, 9.917], [5.682, 0.494, 10.16], [2.07, 9.854, 12.521], [0.358, 5.767, 6.021], [1.91, 1.352, 10.255], [0.882, 9.221, 10.238], [5.62, 6.753, 7.484], [9.351, 6.058, 8.547], [2.487, 5.346, 12.981], [8.864, 4.986, 9.631], [4.083, 9.208, 6.006], [4.76, 5.374, 9.875], [1.517, 5.925, 11.778], [9.804, 0.37, 7.24], [9.714, 7.38, 9.402], [4.896, 7.964, 5.282], [0.142, 5.61, 7.642], [4.504, 1.344, 8.005], [3.575, 10.098, 14.654], [5.038, 4.939, 13.961], [0.369, 1.413, 7.945], [4.37, 0.25, 5.582], [3.908, 6.041, 13.406], [9.456, 5.36, 5.286], [8.081, 6.423, 15.262], [3.315, 7.041, 8.587], [0.865, 9.012, 11.825], [5.943, 0.314, 11.763], [8.207, 6.273, 7.433], [3.06, 4.377, 6.341], [7.349, 2.369, 7.03], [10.305, 10.495, 16.461], [9.88, 5.194, 23.662], [6.383, 8.0, 23.717], [8.118, 4.962, 19.621], [1.134, 9.152, 23.286], [9.882, 10.443, 23.663], [8.131, 3.901, 23.291], [5.792, 9.555, 15.646], [1.132, 7.682, 21.896], [1.13, 5.157, 21.704], [2.881, 5.194, 23.658], [6.386, 3.914, 19.667], [6.5, 7.8, 14.005], [2.882, 1.318, 22.188], [1.024, 0.893, 18.215], [8.134, 9.15, 23.291], [6.379, 2.751, 23.718], [6.381, 1.314, 22.193], [1.131, 3.902, 23.286], [8.129, 2.43, 21.904], [6.746, 1.257, 19.788], [2.883, 6.568, 22.188], [9.93, 2.304, 18.48], [4.64, 10.407, 21.705], [9.719, 8.989, 19.838], [2.883, 8.004, 23.713], [4.637, 5.158, 21.706], [4.632, 3.901, 23.288], [4.219, 3.476, 18.646], [9.784, 3.808, 19.853], [0.904, 10.022, 19.658], [8.132, 7.681, 21.902], [9.902, 1.059, 20.117], [0.654, 9.017, 17.586], [8.131, 5.154, 21.708], [0.973, 5.117, 19.621], [7.541, 8.386, 15.786], [1.472, 2.609, 15.107], [4.634, 7.682, 21.9], [9.88, 1.315, 22.19], [2.667, 8.749, 19.764], [4.724, 0.895, 18.208], [4.482, 6.748, 12.061], [7.96, 8.508, 17.742], [8.131, 10.405, 21.708], [6.129, 2.498, 18.274], [6.381, 5.192, 23.665], [1.358, 3.466, 18.505], [6.472, 6.329, 20.066], [10.454, 2.198, 16.398], [1.13, 10.407, 21.704], [7.975, 10.05, 19.465], [9.885, 8.003, 23.714], [4.429, 9.906, 19.59], [4.636, 9.152, 23.288], [1.13, 2.43, 21.896], [2.8, 2.066, 18.329], [0.126, 3.547, 13.986], [6.187, 9.162, 19.65], [9.865, 6.323, 20.09], [6.383, 6.565, 22.192], [4.632, 2.432, 21.898], [9.881, 6.566, 22.189], [6.382, 10.442, 23.667], [2.883, 10.444, 23.656], [8.84, 0.552, 17.827], [2.88, 2.754, 23.712], [2.859, 1.334, 16.454], [4.808, 5.302, 19.547], [2.873, 0.959, 20.039], [9.882, 2.753, 23.715], [1.038, 0.413, 14.835], [9.771, 7.524, 18.243], [5.935, 4.443, 16.719], [7.102, 5.796, 13.478], [4.858, 3.656, 15.512], [2.854, 6.033, 20.049], [8.096, 3.162, 17.855], [4.274, 6.606, 18.066], [3.054, 3.787, 15.647], [9.052, 9.476, 15.337], [2.799, 7.524, 18.304], [8.774, 5.721, 17.866], [5.188, 1.518, 12.53], [3.74, 9.228, 17.552], [1.248, 6.483, 18.099], [3.431, 1.939, 11.468], [7.55, 0.123, 11.916], [4.963, 8.726, 13.986], [4.335, 0.106, 16.41], [3.788, 7.311, 14.399], [2.184, 5.536, 10.364], [2.507, 1.792, 13.437], [8.055, 4.611, 16.279]]}, "structure_after_r2SCAN": {"cell_angstrom": [10.5, 10.5, 29.0], "elements": "Si Si Si O O O O O Si O O O O O O O O O Si O Si O O O Si O O O O O Si O Si O O Si Si O Si Si Si O O O Si O O O Si O O Si O Si Si O O O O O O O O Si O O O Si Si O Si Si Hf O O Hf Hf O Hf O O O O O O Hf O Hf O Hf Hf O O Hf Hf O O O O Hf O O Hf O O O O Hf Hf Hf O Hf O O O O O Hf O O O O O Hf O Hf Hf O Hf O O O Hf O Hf O O O O O Hf O O O In O In Ti O O O O O Ti O O O O In O Ti Ti O O O In", "tags": "1010001100100101101101001010101101011000111101100110110100011001010110001221222122211212222212121222111211211122111121211121212211112222212111211111111111111111111111", "positions_angstrom": [[5.492, 6.446, 10.79], [5.356, 6.507, 5.901], [5.418, 1.813, 9.237], [4.18, 5.397, 5.74], [1.628, 4.806, 5.668], [1.114, 8.47, 7.835], [4.614, 2.86, 10.134], [5.358, 1.829, 16.018], [8.049, 5.33, 6.113], [6.78, 2.412, 8.566], [7.918, 3.681, 14.208], [6.089, 2.103, 6.049], [2.906, 4.525, 7.964], [9.226, 1.384, 13.208], [0.042, 10.028, 6.036], [8.748, 3.485, 11.815], [6.885, 5.964, 11.418], [6.75, 5.894, 5.308], [3.261, 5.533, 9.171], [5.186, 9.397, 12.288], [1.043, 8.726, 6.243], [5.528, 7.799, 9.859], [2.514, 9.02, 5.684], [9.442, 9.755, 8.369], [0.487, 1.67, 9.629], [4.476, 9.098, 7.587], [1.199, 7.409, 12.148], [7.927, 3.803, 6.621], [9.935, 9.498, 12.329], [8.487, 1.21, 6.818], [9.713, 4.2, 10.728], [9.777, 0.959, 10.56], [0.017, 8.71, 8.993], [0.035, 5.192, 11.716], [3.513, 2.834, 6.027], [9.113, 0.362, 11.925], [9.139, 2.997, 13.321], [0.571, 7.324, 5.582], [4.574, 1.642, 6.4], [4.758, 7.742, 8.421], [2.292, 0.128, 13.783], [0.202, 3.242, 9.915], [5.68, 0.456, 10.123], [2.075, 9.786, 12.453], [0.358, 5.767, 6.021], [1.916, 1.323, 10.244], [0.912, 9.182, 10.223], [5.62, 6.753, 7.484], [9.351, 6.058, 8.547], [2.473, 5.248, 12.922], [8.864, 4.97, 9.615], [4.083, 9.208, 6.006], [4.715, 5.349, 9.881], [1.482, 5.868, 11.755], [9.804, 0.37, 7.24], [9.711, 7.378, 9.404], [4.896, 7.964, 5.282], [0.142, 5.61, 7.642], [4.504, 1.344, 8.005], [3.55, 9.976, 14.563], [5.002, 4.804, 13.887], [0.369, 1.413, 7.945], [4.37, 0.25, 5.582], [3.884, 5.932, 13.372], [9.456, 5.36, 5.286], [8.001, 6.266, 15.196], [3.315, 7.041, 8.587], [0.857, 8.939, 11.796], [5.94, 0.24, 11.716], [8.207, 6.273, 7.433], [3.06, 4.377, 6.341], [7.349, 2.369, 7.03], [10.249, 10.331, 16.332], [9.8, 4.962, 23.519], [6.303, 7.769, 23.574], [8.038, 4.751, 19.487], [1.053, 8.92, 23.143], [9.802, 10.212, 23.52], [8.05, 3.67, 23.148], [5.752, 9.409, 15.539], [1.052, 7.45, 21.753], [1.05, 4.926, 21.561], [2.8, 4.962, 23.514], [6.304, 3.707, 19.552], [6.477, 7.669, 13.891], [2.802, 1.087, 22.044], [0.954, 0.701, 18.076], [8.053, 8.919, 23.148], [6.298, 2.52, 23.575], [6.3, 1.083, 22.05], [1.051, 3.67, 23.143], [8.049, 2.199, 21.761], [6.689, 1.048, 19.657], [2.802, 6.336, 22.045], [9.856, 2.117, 18.363], [4.56, 10.176, 21.562], [9.662, 8.779, 19.699], [2.802, 7.772, 23.57], [4.557, 4.927, 21.563], [4.552, 3.67, 23.145], [4.14, 3.285, 18.515], [9.706, 3.605, 19.739], [0.842, 9.816, 19.509], [8.052, 7.449, 21.759], [9.825, 0.838, 19.975], [0.588, 8.835, 17.447], [8.05, 4.923, 21.564], [0.899, 4.931, 19.473], [7.485, 8.23, 15.672], [1.412, 2.506, 15.04], [4.554, 7.451, 21.756], [9.799, 1.084, 22.047], [2.593, 8.52, 19.616], [4.653, 0.705, 18.109], [4.487, 6.713, 12.075], [7.889, 8.314, 17.633], [8.05, 10.174, 21.565], [6.061, 2.301, 18.159], [6.301, 4.96, 23.522], [1.288, 3.268, 18.397], [6.392, 6.119, 19.916], [10.376, 2.05, 16.293], [1.05, 10.176, 21.561], [7.918, 9.838, 19.324], [9.804, 7.772, 23.571], [4.354, 9.689, 19.45], [4.555, 8.92, 23.145], [1.049, 2.199, 21.754], [2.729, 1.87, 18.221], [0.07, 3.462, 13.935], [6.114, 8.967, 19.513], [9.786, 6.124, 19.953], [6.303, 6.334, 22.048], [4.552, 2.201, 21.755], [9.8, 6.335, 22.046], [6.302, 10.21, 23.524], [2.803, 10.213, 23.513], [8.77, 0.363, 17.689], [2.799, 2.522, 23.569], [2.81, 1.207, 16.339], [4.724, 5.099, 19.397], [2.784, 0.728, 19.91], [9.802, 2.522, 23.572], [1.004, 0.3, 14.743], [9.71, 7.329, 18.086], [5.861, 4.28, 16.639], [7.079, 5.65, 13.386], [4.796, 3.501, 15.417], [2.777, 5.794, 19.915], [8.014, 2.97, 17.749], [4.197, 6.432, 17.926], [3.008, 3.676, 15.591], [9.016, 9.285, 15.221], [2.725, 7.362, 18.113], [8.774, 5.49, 17.747], [5.19, 1.427, 12.518], [3.663, 9.07, 17.412], [1.185, 6.292, 17.944], [3.444, 1.892, 11.44], [7.544, 0.029, 11.852], [4.929, 8.583, 13.874], [4.302, -0.029, 16.291], [3.756, 7.176, 14.396], [2.128, 5.533, 10.325], [2.5, 1.718, 13.404], [7.983, 4.431, 16.175]]}, "run_times": ["melt and quench of 2 cells with the learned potential PET-MAD, 64 runs (166 atoms): 2,006 to 6,057 s each on 4 vCPUs (AMD EPYC, Intel Xeon).", "r²SCAN relaxation, 127 runs (166 atoms): 87 to 971 s each on 16 vCPUs (AMD EPYC, Intel Xeon).", "HSE06 single point, 4 runs (166 atoms): 554 to 1,938 s each on 16 vCPUs (AMD EPYC, Intel Xeon)."]}